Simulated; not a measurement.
{"material": "amorphous In₅₄Zn₄₆ oxide", "family": "amorphous oxide semiconductors", "design": {"base": "Zn", "second": "In", "second_percent": 54, "third": null, "third_percent": 0, "fourth": null, "fourth_percent": 0}, "nominal_atomic_percent": {"In": 23.79, "O": 55.95, "Zn": 20.26}, "method": "The learned potential PET-MAD-S 1.6 cooled 6 melts of about 101 atoms (starting temperature 3000 to 3300 K) at 66 to 650 K/ps, with its pressure corrected to DFT's, to 45% of their starting temperature, and then to 300 K in a few ps. r²SCAN+rVV10 then relaxed each glass's atoms and volume at 0 K. Springs kept the hot anions from pairing. So fast a quench leaves more disorder than a real glass has, and the composition may really crystallise or unmix. VASP then calculated the cells in r²SCAN+rVV10 at one k-point, without spin. A cell counts as relaxed if no force is over 0.15 eV/Å. A learned potential proposes how the ions follow a strain or a field, and directions in which it slides are pinned. That can leave one cell's modulus a fifth too high. The moduli are Voigt's averages, an upper bound. Neighbours are counted within 1.32 times the cation's usual distance to its three nearest anions, and their means are over the cations. The mean bond length averages each kind of bond's median. The formation energy is from the elements' crystals and molecules, whose runs had their own cutoff and k-meshes, with no correction. The electrons' responses are plain r²SCAN's. ε∞ is from our DFT code, by perturbation theory on a 3×3×3 mesh, with the cells as VASP had relaxed them. The ions' part of κ is VASP's, with Born charges from a finite field at one k-point. The spectrum is VASP's, of independent electrons on a 3×3×3 mesh, with the empty bands raised by HSE06's shift. Tauc's line is fitted where α is 30,000 to 200,000 per cm, and no gap is given where it ends well below the cells' lowest transitions. The index is at 633 nm, from our DFT code's ε∞, with that spectrum's dispersion.", "check_against_measurements": {"summary": "Against measurements on dense films and bulk glasses of oxides and oxynitrides, this method's mean error, and its root-mean-square error in a change, were: density 1% low and 5% (45 cases); Young's modulus 18% low and 21% (29 cases); index 1% high and 3% (34 cases); dielectric constant κ 3% low and 37% (76 cases); Tauc gap 13% low and 23% (31 cases, and 1 with no value). Over amorphous materials of all sorts, they were 1% high and 2% for 50 bond lengths, and 1% high and 13% for 53 coordination numbers. No formation energy or thermal conductivity was compared. Those cases had ε∞ from VASP's finite field at one k-point, so the index and κ with our DFT code's ε∞ haven't been compared with measurements.", "properties": {"density": {"bar": "met", "least_change_taken_as_resolved": "12%"}, "Young's modulus": {"bar": "missed, with an error in a change of 21% (23% among films), against a bar of 11% and 64% for predicting no change", "least_change_taken_as_resolved": "26%"}, "refractive index": {"bar": "missed, with an error in a change of 4.1% among films, against a bar of 3.5% and 19% for predicting no change", "least_change_taken_as_resolved": "7%"}, "dielectric constant κ": {"bar": "missed, with an error in a change of 37% (45% among films), against a bar of 15% and 90% for predicting no change", "least_change_taken_as_resolved": "57%"}, "mean bond length": {"bar": "missed, with an error in a change of 2.7% among films, against a bar of 2% and 22% for predicting no change", "least_change_taken_as_resolved": "4%"}, "mean coordination number": {"bar": "missed, with an error in a change of 13% (15% among films), against a bar of 10% and 69% for predicting no change", "least_change_taken_as_resolved": "17%"}}}, "density_g_per_cm3": {"mean": 6.41, "standard_error": 0.024, "cells": 6}, "youngs_modulus_gpa": {"mean": 98.664, "standard_error": 4.04, "cells": 6}, "refractive_index": {"mean": 2.235, "standard_error": 0.006, "cells": 4}, "static_dielectric_constant": {"mean": 14.909, "standard_error": 0.671, "cells": 4}, "mean_coordination": {"mean": 4.925, "standard_error": 0.04, "cells": 6}, "mean_bond_length_angstrom": {"mean": 2.091, "standard_error": 0.003, "cells": 6}, "formation_energy_ev_per_atom": {"mean": -1.669, "standard_error": 0.006, "cells": 6}, "reuss_lower_bound_on_youngs_modulus_gpa": 90.476, "neighbours": {"In": {"O": {"number": 5.438, "median_distance_angstrom": 2.155}}, "O": {"In": {"number": 2.317, "median_distance_angstrom": 2.155}, "Zn": {"number": 1.559, "median_distance_angstrom": 1.997}}, "Zn": {"O": {"number": 4.32, "median_distance_angstrom": 1.997}}}, "notes_on_the_results": {"remarks": ["4 of the 6 melts showed Bragg peaks at first, and ended amorphous only when cooled again, faster.", "HSE06's highest filled and lowest empty levels at Γ, which may be a defect's, lie 1.86, 2.03, 1.92, 1.82 eV apart in the cells. It puts the six levels on each side of the gap 1.16 eV further apart, on average, than r²SCAN does.", "No Tauc gap is given, since the fitted line ends below the cells' lowest transitions.", "The cells' own indices are 2.226, 2.238, 2.249, 2.225, and those cells' mean density is 6.406 g/cm³.", "These cells' mean spectrum absorbs at the index's wavelength (α is about 3,000 cm⁻¹), so that figure is the real part."]}, "run_times": ["melt and quench on the learned potential PET-MAD-S 1.6, 6 runs (100 to 102 atoms): 5,627 to 13,929 s each on 4 vCPUs (AMD EPYC, Intel Xeon).", "r²SCAN response to a field in our DFT code, 4 runs (100 to 102 atoms): 29 to 33 s each on one H100."]}